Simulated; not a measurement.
{"formula": "C14H10BrMnN2O3S", "space_group": "P-1", "property": "electric field gradients and quadrupole couplings", "method": {"name": "r²SCAN+rVV10", "program": "dft", "known_error": "In our tests on 74 crystals, 83 quadrupole couplings of various elements lay typically 10% from the measured ones, and within 25% four times in five, though small ones can be far off."}, "notes": ["The gradients are for atoms at rest. Vzz is the tensor's principal value of largest size. A coupling is the size of eQVzz/h, for the isotope's tabulated quadrupole moment Q (Stone, IAEA, INDC(NDS)-0833, 2021). A site's number counts its element's sites in the structure's order.", "Our tests had no ²H, and no ¹⁴N in a molecule. Where water or a CH₃, NH₃ or NH₄ group turns, a measured coupling is an average, and can be far smaller.", "The remaining notes are on the crystal's structure and ground state.", "In a crystal of molecules, the gap in r²SCAN+rVV10 was typically 35 to 45% narrower than by G₀W₀ in our tests."], "caution": "Some of these results are doubtful; see the notes after them.", "values": {"sites": {"N1": {"Vzz_1e21_V_per_m2": -4.98, "asymmetry": 0.23, "isotope": "14N", "quadrupole_coupling_size_MHz": 2.46, "highest_NQR_line_MHz": 1.99}, "N2": {"Vzz_1e21_V_per_m2": -5.61, "asymmetry": 0.04, "isotope": "14N", "quadrupole_coupling_size_MHz": 2.77, "highest_NQR_line_MHz": 2.11}, "H1": {"Vzz_1e21_V_per_m2": 2.79, "asymmetry": 0.03, "isotope": "2H", "quadrupole_coupling_size_MHz": 0.193, "highest_NQR_line_MHz": 0.146}, "H2": {"Vzz_1e21_V_per_m2": 2.9, "asymmetry": 0.1, "isotope": "2H", "quadrupole_coupling_size_MHz": 0.201, "highest_NQR_line_MHz": 0.155}, "H3": {"Vzz_1e21_V_per_m2": 2.79, "asymmetry": 0.04, "isotope": "2H", "quadrupole_coupling_size_MHz": 0.193, "highest_NQR_line_MHz": 0.146}, "H4": {"Vzz_1e21_V_per_m2": 2.79, "asymmetry": 0.08, "isotope": "2H", "quadrupole_coupling_size_MHz": 0.193, "highest_NQR_line_MHz": 0.148}, "H5": {"Vzz_1e21_V_per_m2": 2.75, "asymmetry": 0.06, "isotope": "2H", "quadrupole_coupling_size_MHz": 0.19, "highest_NQR_line_MHz": 0.145}, "H6": {"Vzz_1e21_V_per_m2": 2.8, "asymmetry": 0.07, "isotope": "2H", "quadrupole_coupling_size_MHz": 0.193, "highest_NQR_line_MHz": 0.148}, "H7": {"Vzz_1e21_V_per_m2": 2.87, "asymmetry": 0.05, "isotope": "2H", "quadrupole_coupling_size_MHz": 0.199, "highest_NQR_line_MHz": 0.151}, "H8": {"Vzz_1e21_V_per_m2": 2.82, "asymmetry": 0.07, "isotope": "2H", "quadrupole_coupling_size_MHz": 0.195, "highest_NQR_line_MHz": 0.15}, "H9": {"Vzz_1e21_V_per_m2": 2.83, "asymmetry": 0.03, "isotope": "2H", "quadrupole_coupling_size_MHz": 0.196, "highest_NQR_line_MHz": 0.148}, "H10": {"Vzz_1e21_V_per_m2": 2.79, "asymmetry": 0.08, "isotope": "2H", "quadrupole_coupling_size_MHz": 0.193, "highest_NQR_line_MHz": 0.148}, "Mn": {"Vzz_1e21_V_per_m2": 4.51, "asymmetry": 0.36, "isotope": "55Mn", "quadrupole_coupling_size_MHz": 36.0, "highest_NQR_line_MHz": 10.5}, "C1": {"Vzz_1e21_V_per_m2": 2.11, "asymmetry": 0.22}, "C2": {"Vzz_1e21_V_per_m2": -6.58, "asymmetry": 0.03}, "C3": {"Vzz_1e21_V_per_m2": -6.39, "asymmetry": 0.06}, "C4": {"Vzz_1e21_V_per_m2": 2.26, "asymmetry": 0.95}, "C5": {"Vzz_1e21_V_per_m2": 2.85, "asymmetry": 0.98}, "C6": {"Vzz_1e21_V_per_m2": 2.87, "asymmetry": 0.12}, "C7": {"Vzz_1e21_V_per_m2": 2.73, "asymmetry": 0.97}, "C8": {"Vzz_1e21_V_per_m2": -2.32, "asymmetry": 0.81}, "C9": {"Vzz_1e21_V_per_m2": 2.36, "asymmetry": 0.25}, "C10": {"Vzz_1e21_V_per_m2": -6.61, "asymmetry": 0.06}, "C11": {"Vzz_1e21_V_per_m2": 3.23, "asymmetry": 0.2}, "C12": {"Vzz_1e21_V_per_m2": 3.07, "asymmetry": 0.12}, "C13": {"Vzz_1e21_V_per_m2": -2.75, "asymmetry": 0.99}, "C14": {"Vzz_1e21_V_per_m2": 4.04, "asymmetry": 0.07}, "O1": {"Vzz_1e21_V_per_m2": 0.48, "asymmetry": 0.56, "isotope": "17O", "quadrupole_coupling_size_MHz": 0.298, "highest_NQR_line_MHz": 0.085}, "O2": {"Vzz_1e21_V_per_m2": 0.4, "asymmetry": 0.89, "isotope": "17O", "quadrupole_coupling_size_MHz": 0.245, "highest_NQR_line_MHz": 0.066}, "O3": {"Vzz_1e21_V_per_m2": -0.79, "asymmetry": 0.72, "isotope": "17O", "quadrupole_coupling_size_MHz": 0.492, "highest_NQR_line_MHz": 0.136}, "S": {"Vzz_1e21_V_per_m2": -21.7, "asymmetry": 0.85, "isotope": "33S", "quadrupole_coupling_size_MHz": 36.4, "highest_NQR_line_MHz": 20.3}, "Br": {"Vzz_1e21_V_per_m2": 29.4, "asymmetry": 0.1, "Vzz_axis": "towards a neighbouring Mn", "isotope": "79Br", "quadrupole_coupling_size_MHz": 220, "highest_NQR_line_MHz": 110}}}, "structure": {"cell": {"a": 6.617, "b": 8.262, "c": 13.561, "alpha": 91.02, "beta": 97.67, "gamma": 94.37}, "sites": [["N", "2i", 0.0027, 0.3185, 0.2382], ["N", "2i", 0.3111, 0.6343, 0.6719], ["H", "2i", 0.0032, 0.8376, 0.0196], ["H", "2i", 0.0576, 0.3068, 0.8476], ["H", "2i", 0.1835, 0.8974, 0.128], ["H", "2i", 0.2216, 0.1668, 0.2047], ["H", "2i", 0.2405, 0.9453, 0.0064], ["H", "2i", 0.3057, 0.2696, 0.7804], ["H", "2i", 0.2925, 0.5245, 0.4143], ["H", "2i", 0.374, 0.3508, 0.0919], ["H", "2i", 0.4018, 0.7556, 0.3105], ["H", "2i", 0.4857, 0.2781, 0.4212], ["Mn", "2i", 0.1321, 0.8255, 0.665], ["C", "2i", 0.0076, 0.5776, 0.1612], ["C", "2i", 0.0323, 0.0152, 0.3292], ["C", "2i", 0.0109, 0.2671, 0.4436], ["C", "2i", 0.0746, 0.5363, 0.7782], ["C", "2i", 0.1595, 0.2829, 0.1902], ["C", "2i", 0.1644, 0.8565, 0.0503], ["C", "2i", 0.1719, 0.5411, 0.1124], ["C", "2i", 0.2515, 0.5097, 0.7277], ["C", "2i", 0.2457, 0.3873, 0.1267], ["C", "2i", 0.2728, 0.959, 0.592], ["C", "2i", 0.3533, 0.3687, 0.7355], ["C", "2i", 0.4211, 0.5185, 0.373], ["C", "2i", 0.4717, 0.6196, 0.6228], ["C", "2i", 0.4814, 0.646, 0.3157], ["O", "2i", 0.0933, 0.3306, 0.5161], ["O", "2i", 0.1338, 0.9079, 0.3265], ["O", "2i", 0.3509, 0.0553, 0.5463], ["S", "2i", 0.2919, 0.6746, 0.0372], ["Br", "2i", 0.3671, 0.9492, 0.8164]], "relaxed_in": "r²SCAN+rVV10", "starting_structure": "a measured one from the Crystallography Open Database"}, "ground_state": {"method": "r²SCAN+rVV10", "program": "dft", "energy_above_hull_meV_per_atom": 267, "magnetic_order": "none"}, "notes_on_the_results": {"notes": ["By Löwdin's projections, Br's p orbital along the axis of Vzz holds 1.68 electrons, and the two across it 1.95 each on average. These counts move charge from anions to cations, so they compare only between sites with like neighbours, and to about 0.03 electron. In our tests such counts followed large changes of a gradient, but not always those of about 10%.", "Where the asymmetry is near 1, Vzz's sign and axis say little."]}, "run_times": {"this_property": ["r²SCAN+rVV10 single point with electric field gradients (64 atoms, 60 k-points): 58 s on 16 vCPUs (Intel Xeon).", "r²SCAN+rVV10 single point (64 atoms, 60 k-points): 51 s on 16 vCPUs (Intel Xeon).", "Together these used 29 vCPU-minutes."]}}